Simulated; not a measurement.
{"formula": "Na4FeH6", "space_group": "P4/mnc", "property": "spin–orbit splittings at the band edges", "method": {"name": "r²SCAN with spin–orbit coupling", "program": "dft", "known_error": "In our tests on 11 semiconductors with no atom heavier than tellurium, r²SCAN's split-off energies were typically 5% under the measured ones (in Carrier and Wei, arXiv:cond-mat/0403409), while its gaps are usually too narrow, and its spin splittings have had only one test against measurement (Sakano et al., arXiv:1205.3005)."}, "notes": ["The bands, and so the gap, were made self-consistent with spin–orbit coupling, with no atom moved.", "The crystal has an inversion, which with time reversal keeps every level twofold, so no band's spins are split.", "The remaining notes are on the crystal's structure and ground state.", "The gap in r²SCAN is typically 20 to 30% too narrow, by our tests.", "r²SCAN puts the magnetic metals Cr, Fe and Co too low in energy beside many of their compounds, so this crystal's energy above the hull may be too high."], "caution": "The crystal's structure or ground state is in some doubt; see the notes after the results.", "values": {"r²SCAN_gap_without_the_coupling_eV": 1.68, "r²SCAN_gap_with_the_coupling_eV": 1.66, "valence_top_at": "Γ", "conduction_bottom_at": "Γ", "valence_spin_splitting_meV": 0, "valence_spin_splitting_coefficient_α_eV_Å": 0, "conduction_spin_splitting_meV": 0, "conduction_spin_splitting_coefficient_α_eV_Å": 0}, "structure": {"cell": {"a": 6.403, "c": 6.613}, "sites": [["Na", "8g", 0.1943, 0.6943, 0.25], ["Fe", "2a", 0, 0, 0], ["H", "4e", 0, 0, 0.2471], ["H", "8h", 0.0556, 0.2516, 0]], "relaxed_in": "r²SCAN", "starting_structure": "a calculated one from the Alexandria database"}, "ground_state": {"method": "r²SCAN", "program": "dft", "energy_above_hull_meV_per_atom": 27, "magnetic_order": "none"}, "notes_on_the_results": {"notes": ["Without the coupling, the conduction edge at Γ has three levels within 203 meV. With it, the second pair of levels there lies 29 meV higher than the first, and the third 203 meV higher. The closest fit to one threefold level has a split-off energy of under 1 meV. That doesn't count as a value, since unrelated levels can fit so small an energy by chance.", "Without the coupling, the valence edge isn't a threefold level that lies clear of the other bands, so it gets no split-off energy.", "The remaining notes are on the crystal's structure and ground state.", "Another structure of this formula, one built by analogy with a form of Na₄RuH₆, in space group R-3c, lies 17 meV per atom below the crystal."]}, "run_times": {"this_property": ["r²SCAN+SOC single point with band energies (22 atoms, 36 k-points, with a search for the band edges over many further k-points): 7 s on 16 vCPUs (Intel Xeon)."]}}